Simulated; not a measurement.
{"formula": "CuInUSe3", "space_group": "Cmcm", "property": "electric field gradients and quadrupole couplings", "method": {"name": "r²SCAN+rVV10", "program": "dft", "known_error": "In our tests on 74 crystals, none a known magnet or with a U, 83 quadrupole couplings lay typically 10% from the measured ones, but small ones can be far off, and in four salts with nearly degenerate d orbitals Fe's Mössbauer splittings were mostly 1.6 to 3 times too large."}, "notes": ["The gradients are for atoms at rest. Vzz is the tensor's principal value of largest size. A coupling is the size of eQVzz/h, for the isotope's tabulated quadrupole moment Q (Stone, IAEA, INDC(NDS)-0833, 2021). A site's number counts its element's sites in the structure's order.", "Spin–orbit coupling is left out, which can move the gradients at and beside In and U. In our tests it moved some heavy elements' by next to nothing, and Bi's in Bi₂Se₃ by over half.", "The gradients are those of the magnetic state, whose order, uneven filling of the orbitals or slight distortion can give a site a gradient or an asymmetry that the structure's symmetry forbids. Where it makes a site's atoms differ, the largest is given. An NQR line leaves out the hyperfine field of that order, which would split it.", "The remaining notes are on the crystal's structure and ground state.", "A partly filled 5f shell has several states in r²SCAN, and a calculation can end in one that is up to 0.1 eV per atom above the lowest, with another gap and another ranking of the magnetic orders.", "The ground state's moments on uranium are the spins alone, without the orbital moments that spin–orbit coupling brings. The real moments on uranium, and their order, may be quite different, or they may vanish.", "r²SCAN puts the filled 5f levels of uranium too high and the empty ones too low, so the real gap may be much wider than r²SCAN's.", "r²SCAN+rVV10 can choose the wrong magnetic order, or give one to a crystal that really has none."], "caution": "Some of these results are doubtful; see the notes after them.", "values": {"sites": {"Cu": {"Vzz_1e21_V_per_m2": -0.43, "asymmetry": 0.5, "Vzz_axis": "along a", "isotope": "63Cu", "quadrupole_coupling_size_MHz": 2.28, "highest_NQR_line_MHz": 1.19}, "In": {"Vzz_1e21_V_per_m2": 1.37, "asymmetry": 0.48, "isotope": "115In", "quadrupole_coupling_size_MHz": 25.5, "highest_NQR_line_MHz": 4.17}, "U": {"Vzz_1e21_V_per_m2": null}, "Se1": {"Vzz_1e21_V_per_m2": -12.1, "asymmetry": 0.66}, "Se2": {"Vzz_1e21_V_per_m2": 9.96, "asymmetry": 0.19}}}, "structure": {"cell": {"a": 4.036, "b": 14.255, "c": 10.644}, "sites": [["Cu", "4c", 0, 0.4646, 0.25], ["In", "4c", 0, 0.751, 0.25], ["U", "4a", 0, 0, 0], ["Se", "4c", 0, 0.0668, 0.25], ["Se", "8f", 0, 0.3669, 0.0641]], "relaxed_in": "r²SCAN+rVV10", "starting_structure": "a calculated one from the Open Quantum Materials Database"}, "ground_state": {"method": "r²SCAN+rVV10", "program": "dft", "energy_above_hull_meV_per_atom": 56, "magnetic_order": "antiferromagnetic"}, "notes_on_the_results": {"notes": ["In 10²¹ V/m², Vzz comes out as +9.02 (asymmetry 0.87) at U. That isn't given as a value, since the f shell may be partly filled, and this calculation can't be relied on for which of its orbitals are filled.", "By Löwdin's projections, Cu's d orbitals hold 9.75 electrons, and dxy + dx²−y² − (dxz + dyz)/2 − dz² is −0.03, with z along the axis of Vzz. These counts move charge from anions to cations, so they compare only between sites with like neighbours, and to about 0.03 electron. A positive imbalance makes Vzz more positive, but uneven p orbitals, which aren't counted, often outweigh it.", "Where the asymmetry is near 1, Vzz's sign and axis say little.", "The remaining notes are on the crystal's structure and ground state.", "The ground state's band edges weren't searched for again with spin–orbit coupling, so its gap with that may be too wide."]}, "run_times": {"this_property": ["r²SCAN+rVV10 single point with electric field gradients, 2 runs (24 atoms, 72 k-points, spin-polarised): 2.7 to 12 min each on 16 vCPUs (Intel Xeon).", "r²SCAN+rVV10 single point (24 atoms, 72 k-points, spin-polarised): 15 min on 16 vCPUs (Intel Xeon).", "Together these used 7.8 vCPU-hours."]}}